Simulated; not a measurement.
{"formula": "Pr3Au3Bi4", "space_group": "I-43d", "property": "Bader charges", "method": {"name": "r²SCAN+rVV10, with Bader's analysis of the density", "program": "our DFT code", "known_error": "In our tests on ten compounds of lanthanides with 4f in the core, our DFT code's charge on the lanthanide was 0.03 to 0.08 e higher than VASP's, and no other element's differed by more."}, "notes": ["A Bader charge is not an oxidation state: in a salt it's usually smaller, and in an alloy it also counts how the atoms share the space.", "Our own script averages the atoms' charges, and gives any maximum of the density on a bond between two like atoms of a non-metal or metalloid to those atoms.", "The values leave out spin–orbit coupling.", "The remaining notes are on the crystal's structure and ground state.", "Pr is calculated as trivalent, with its 4f electrons held in the core, so their moment and levels are left out. Its PAW file is pslibrary's, regenerated with an added f projector that was set by agreement with VASP.", "The ground state leaves out spin–orbit coupling, which may narrow or close its gap.", "Without spin–orbit coupling, the gap in r²SCAN+rVV10 of a compound of Pb, Bi or Po can be far wider than the real one, as it is in PbTe and Bi₂Te₃."], "caution": "The crystal's structure or ground state is in some doubt; see the notes after the results.", "structure": {"cell": {"a": 10.26}, "sites": [["Pr", "12a", 0.375, 0, 0.25], ["Au", "12b", 0.875, 0, 0.25], ["Bi", "16c", 0.0881, 0.0881, 0.0881]], "relaxed_in": "r²SCAN+rVV10", "starting_structure": "a calculated one from the Materials Project"}, "values": {"mean_charges_e": {"Pr": 1.61, "Au": -1.09, "Bi": -0.39}, "mean_basin_volumes_Å3": {"Pr": 21.7, "Au": 26.0, "Bi": 31.7}}, "ground_state": {"method": "r²SCAN+rVV10", "program": "our DFT code", "energy_above_hull_meV_per_atom": 0, "magnetic_order_without_4f_moments": "none"}, "notes_on_the_results": {"notes": ["The remaining notes are on the crystal's structure and ground state.", "A further run in VASP shows that spin–orbit coupling may open, close or invert a gap in the ground state."]}, "run_times": {"this_property": ["Our DFT code, r²SCAN+rVV10 single point with Bader charges (20 atoms, 5×5×5 k-mesh): 82 s on 4 vCPUs (AMD EPYC)."]}}